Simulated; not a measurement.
{"material": "amorphous Ge₉Te₈₄S₇", "family": "infrared chalcogenide glasses", "design": {"base": "Te", "second": "Ge", "second_percent": 9, "third": "S", "third_percent": 7, "fourth": null, "fourth_percent": 0}, "nominal_atomic_percent": {"Ge": 9.0, "S": 7.0, "Te": 84.0}, "method": "One cell of this glass, which learned potentials quenched from the melt and DFT then relaxed. One cell's values scatter about the glass's. The melts were cooled under a load, which was chosen to bring six trial glasses near their measured densities. So fast a quench leaves more disorder than a real glass has, and the composition may really crystallise or unmix. VASP then calculated the cells in r²SCAN+rVV10 at one k-point, without spin. A cell counts as relaxed if no force is over 0.15 eV/Å. A learned potential proposes how the ions follow a strain or a field, and directions in which it slides are pinned. That can leave one cell's modulus a fifth too high. The moduli are Voigt's averages, an upper bound. Neighbours are counted within 0.4 Å of the sum of their covalent radii but not across four-membered rings, and their means are over the atoms. The mean bond length averages each kind of bond's median. The formation energy is from the elements' crystals and molecules, whose runs had their own cutoff and k-meshes, with no correction. The electrons' responses are plain r²SCAN's. The spectrum is of independent electrons on a finer mesh, with the empty bands raised by HSE06's shift. Tauc's line is fitted where α is 100,000 to 400,000 per cm. The index is at 1550 nm, from that spectrum alone. The index leaves out the defects' absorption, below the Tauc gap or under 0.25 eV in r²SCAN. A nearly gapless cell's index can be a fifth from the others'.", "check_against_measurements": {"summary": "Against measurements on chalcogenide films and glasses, this method's mean error, and its root-mean-square error in a change, were: density 3% low and 4% (32 cases, and 1 with no value); Young's modulus 14% low and 20% (32 cases); index 7% high and 11% (18 cases); dielectric constant κ 4% high and 24% (8 cases, and 2 with no value); Tauc gap 22% low and 29% (27 cases). Over amorphous materials of all sorts, they were 1% high and 2% for 50 bond lengths, and 1% high and 13% for 53 coordination numbers. Between like materials the Tauc gap did no better than predicting no change. There were too few cases to judge dielectric constant κ. No formation energy or thermal conductivity was compared.", "properties": {"density": {"bar": "met", "least_change_taken_as_resolved": "10%"}, "Young's modulus": {"bar": "missed, with an error in a change of 20%, against a bar of 13% and 44% for predicting no change", "least_change_taken_as_resolved": "22%"}, "refractive index": {"bar": "missed, with an error in a change of 11%, against a bar of 3.5% and 22% for predicting no change", "least_change_taken_as_resolved": "13%"}, "mean bond length": {"bar": "missed, with an error in a change of 2.7% among films, against a bar of 2% and 22% for predicting no change", "least_change_taken_as_resolved": "4%"}, "mean coordination number": {"bar": "missed, with an error in a change of 13% (15% among films), against a bar of 10% and 69% for predicting no change", "least_change_taken_as_resolved": "17%"}}, "failed": {"Tauc gap, between like materials": "an error in a change of 29%, against a bar of 9% and 24% for predicting no change"}}, "atoms_in_the_cell": {"Ge": 9, "S": 7, "Te": 84}, "density_g_per_cm3": 5.341, "youngs_modulus_gpa": 17.251, "mean_coordination": 2.34, "mean_bond_length_angstrom": 2.719, "formation_energy_ev_per_atom": 0.074, "refractive_index": 4.054, "tauc_gap_ev": 0.715, "bulk_modulus_gpa": 14.624, "shear_modulus_gpa": 6.618, "hse06_gap_between_levels_at_gamma_ev": 0.376, "failures": ["It gave no response to a field. Its gap in r²SCAN is under 0.25 eV, which is too narrow for a finite field."], "structure_from_the_learned_potential": {"cubic_cell_side_angstrom": 15.103, "positions_angstrom": {"Ge": [[0.163, 3.944, 14.767], [11.775, 8.663, 0.388], [9.227, 4.782, 0.965], [7.886, 3.212, 13.888], [0.198, 1.761, 11.635], [13.647, 3.717, 9.242], [12.733, 5.539, 2.138], [0.993, 0.525, 1.556], [2.03, 3.715, 9.345]], "S": [[14.094, 3.059, 12.95], [1.494, 0.67, 3.756], [14.089, 1.598, 9.782], [7.26, 3.678, 0.902], [0.286, 5.118, 9.447], [9.927, 4.182, 14.004], [2.269, 2.476, 11.205]], "Te": [[1.64, 2.284, 7.17], [9.492, 2.842, 10.106], [8.922, 7.326, 1.285], [8.025, 10.999, 7.246], [3.446, 10.675, 14.01], [1.806, 5.485, 13.094], [5.232, 3.983, 6.398], [12.196, 12.53, 7.091], [10.065, 4.774, 6.994], [13.644, 1.36, 1.189], [3.852, 5.544, 14.892], [1.527, 13.186, 0.633], [0.77, 7.924, 4.684], [2.346, 6.319, 2.065], [8.307, 2.283, 6.212], [5.82, 4.626, 3.787], [6.79, 1.909, 10.111], [4.33, 12.679, 12.069], [7.66, 6.466, 7.181], [10.175, 9.341, 4.093], [13.607, 14.889, 6.996], [13.39, 0.479, 4.213], [14.408, 5.663, 5.61], [9.997, 0.078, 1.49], [4.033, 1.06, 3.61], [5.402, 8.54, 11.347], [10.989, 10.503, 10.186], [4.127, 5.206, 9.362], [0.322, 14.486, 12.637], [4.433, 0.254, 6.226], [13.043, 5.79, 14.711], [5.674, 9.341, 7.827], [12.003, 14.376, 14.849], [12.677, 3.292, 6.893], [10.77, 3.999, 2.883], [11.167, 14.073, 10.789], [2.542, 4.464, 5.763], [2.363, 10.909, 5.122], [7.47, 10.878, 1.26], [4.14, 11.627, 8.356], [7.581, 6.749, 4.477], [5.526, 12.859, 5.694], [10.535, 11.881, 13.764], [10.552, 9.678, 7.402], [1.955, 9.393, 11.985], [1.936, 14.244, 8.601], [8.767, 8.046, 13.667], [8.347, 5.624, 10.667], [4.435, 8.038, 2.74], [6.039, 8.818, 14.046], [10.562, 10.902, 1.478], [3.702, 14.951, 13.795], [3.389, 7.727, 5.816], [8.097, 8.787, 10.69], [6.275, 4.455, 12.216], [14.713, 4.238, 3.247], [7.639, 13.748, 3.945], [7.356, 1.425, 3.765], [4.384, 14.845, 9.909], [14.063, 8.684, 7.752], [2.893, 10.331, 2.299], [11.048, 6.548, 9.041], [8.08, 0.587, 13.615], [14.455, 11.713, 1.628], [2.563, 2.185, 0.4], [10.94, 14.193, 3.92], [0.4, 12.9, 4.566], [13.436, 11.124, 5.004], [4.939, 12.183, 1.481], [13.398, 9.04, 10.393], [7.547, 10.473, 4.088], [12.85, 8.069, 2.871], [2.777, 7.722, 8.598], [7.354, 14.553, 8.777], [10.773, 1.368, 12.218], [7.849, 11.763, 10.431], [1.334, 10.41, 8.031], [5.965, 15.074, 0.332], [12.037, 4.809, 10.954], [0.335, 7.954, 13.706], [0.406, 12.813, 10.389], [7.79, 12.269, 13.198], [13.721, 10.437, 14.327], [10.147, 15.03, 8.386]]}}, "structure_relaxed_by_dft": {"cubic_cell_side_angstrom": 15.334, "positions_angstrom": {"Ge": [[0.036, 4.06, 14.927], [11.925, 8.852, 0.389], [9.479, 5.063, 0.846], [7.886, 3.363, 14.261], [15.177, 1.777, 11.934], [13.684, 3.79, 9.501], [12.963, 5.671, 2.254], [0.887, 0.606, 1.459], [1.781, 3.498, 9.567]], "S": [[14.082, 3.242, 13.17], [1.382, 1.106, 3.627], [13.955, 1.644, 10.07], [7.451, 4.05, 1.027], [0.19, 5.064, 9.725], [9.855, 4.43, 14.031], [1.97, 2.298, 11.451]], "Te": [[1.425, 2.148, 7.349], [9.285, 3.009, 10.385], [9.205, 7.63, 1.075], [8.451, 10.665, 7.177], [3.792, 10.343, 13.938], [1.706, 5.679, 13.298], [5.115, 3.933, 6.691], [12.205, 12.71, 7.008], [10.616, 5.077, 6.961], [13.825, 1.487, 1.232], [3.819, 5.832, 15.038], [1.708, 13.482, 0.852], [0.925, 8.222, 5.279], [2.616, 6.529, 2.117], [9.875, 2.016, 5.898], [5.93, 4.017, 4.049], [6.796, 1.723, 10.362], [3.843, 12.56, 11.875], [7.826, 6.301, 7.198], [10.215, 8.994, 3.868], [13.38, 15.186, 7.107], [13.431, 0.593, 4.196], [14.785, 5.883, 5.772], [10.173, 15.323, 1.436], [3.799, 1.257, 3.378], [5.795, 8.142, 11.633], [11.155, 10.932, 9.911], [4.029, 4.84, 9.616], [15.234, 14.828, 13.106], [4.406, 0.054, 5.807], [13.304, 5.919, 15.048], [6.398, 8.875, 8.044], [11.907, 14.49, 14.732], [12.985, 3.405, 7.012], [10.957, 4.097, 2.741], [10.822, 14.296, 10.961], [2.432, 4.399, 6.048], [2.49, 11.254, 6.296], [7.676, 11.065, 1.283], [5.51, 11.619, 8.444], [7.641, 6.267, 4.492], [5.535, 13.158, 4.722], [10.418, 12.206, 14.044], [10.974, 9.546, 6.593], [1.85, 9.367, 12.118], [1.487, 14.574, 9.008], [9.364, 8.695, 13.551], [7.459, 5.961, 11.242], [4.632, 8.207, 3.0], [6.552, 8.844, 14.215], [10.724, 11.129, 1.325], [4.112, 0.253, 14.338], [3.519, 7.686, 6.238], [8.89, 9.5, 10.79], [5.929, 4.088, 12.603], [14.913, 4.391, 3.442], [8.261, 13.77, 4.647], [8.012, 1.228, 4.079], [4.086, 14.811, 9.964], [14.683, 8.752, 8.516], [3.28, 10.595, 2.79], [11.649, 6.911, 8.824], [8.257, 0.768, 14.169], [14.922, 11.933, 1.67], [2.469, 2.229, 0.082], [11.634, 13.991, 3.417], [0.698, 13.13, 5.219], [13.907, 11.411, 5.161], [4.9, 11.977, 1.041], [13.384, 9.533, 10.825], [7.606, 10.54, 4.077], [12.957, 8.242, 2.96], [3.126, 7.446, 9.009], [7.443, 15.11, 8.427], [10.693, 1.47, 12.293], [7.722, 12.531, 10.028], [1.546, 10.545, 8.841], [6.236, 0.139, 0.747], [11.977, 5.125, 10.923], [0.161, 8.276, 14.042], [0.3, 13.052, 10.949], [6.456, 13.152, 12.479], [14.043, 10.77, 14.64], [10.357, 15.325, 8.33]]}}, "run_times": ["melt and quench on a learned NEP in LAMMPS, and an anneal on PET-MAD-S 1.6, 6 runs (100 atoms): 689 to 993 s each on 4 vCPUs (AMD EPYC, Intel Xeon).", "r²SCAN+rVV10 relaxation in VASP, 6 runs (100 atoms): 852 to 3,735 s each on 16 vCPUs (AMD EPYC, Intel Xeon).", "r²SCAN response to a field in VASP, with no result, 3 runs: 124 to 209 s each on 16 vCPUs (AMD EPYC, Intel Xeon).", "r²SCAN+rVV10 elastic constants in VASP, 6 runs (100 atoms): 1,126 to 2,383 s each on 16 vCPUs (AMD EPYC).", "HSE06 levels in VASP, 4 runs (100 atoms): 216 to 411 s each on 16 vCPUs (AMD EPYC).", "r²SCAN optical spectrum in VASP, 4 runs (100 atoms): 764 to 1,092 s each on 16 vCPUs (AMD EPYC).", "r²SCAN response to a field in VASP (100 atoms): 3,702 s on 16 vCPUs (AMD EPYC).", "r²SCAN+rVV10 force constants in VASP (100 atoms): 645 s on 16 vCPUs (Intel Xeon)."]}